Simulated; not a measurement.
{"property": "the formation energy and dipole of a step, from a vicinal face", "crystal": "fcc Cu", "terrace": "(100)", "step": "the step along [010]", "vicinal_face": "(301)", "PBEsol_sizes_ang": {"terraces' width": 5.35, "step's period": 3.57, "step's height": 1.78}, "series": ["The step along [010] on Cu(100), by the terraces' width", "The step along [010] between (100) terraces, on the (301) faces of fcc crystals, by the crystal"], "method": "Plane-wave PAW DFT in VASP 6.6.1, in r²SCAN+rVV10, PBEsol, RPBE and LDA, with the dataset Cu (made for PBE), a cutoff of 400 eV and 0.3 eV of first-order Methfessel–Paxton smearing, from which the energies are extrapolated to none. In rVV10, b is 11.95. PBEsol relaxed the atoms, keeping their symmetry, until no force passed 0.005 eV/Å, with rough real-space projectors and 40 k-points in the whole zone. Each method's energy is a single point on that structure, stretched to the method's own bulk lattice, on 192 k-points in PBEsol and as dense a mesh in the others. Each slab's energy includes a small correction for the truncation of its Ewald sum. The runs have no spin. There is no spin–orbit, zero-point or thermal term. No reconstruction was tried, though some real faces and edges have one.", "definitions": "A vicinal face is a regular staircase of terraces and steps, each one layer high. The step's energy is the face's energy less that of its terraces, for each period or length of step, so it includes the steps' interaction at this spacing. The terraces' part is read from a straight line through the energies of relaxed flat slabs of 4 to 15 layers, whose single points have 1936 k-points, at as many Cu atoms for the area projected on the terrace. That fit, and the mean that gives the terrace's work function, weight the thicker slabs more. The dipole is the fall in the work function from the flat terrace's, times the face's area for each period of step and the vacuum's permittivity, and is positive with its positive end outward. Each slab was cut from the bulk crystal with a centre of inversion, so that its two faces are alike, and no atom is held. Lengths are in Å, and atoms are listed from the outermost in. Neighbours are those within 3.03 Å as cut. An atom's move and the mean change in its distances to them are from the slab as cut. Its d centre is the mean energy of its filled d states, relative to the Fermi level.", "known_errors": "This method missed our check against 13 measured step energies, some of which are free energies at high temperature. r²SCAN+rVV10's median error was 17% (PBEsol 11%, LDA 14%, RPBE 41%), within our mark of 20%, but only 61% of clearly different pairs came in the right order, where we asked for 80%. Its eight values on Cu, Ag, Pt and Pb were all within 20%, and two on TiN(100) within 31%. On Nb(110) it was five times the measured value, whose surface probably held oxygen. Its dipoles were 28% under the measured one on Cu(111), and 76% under on Pt(111). In PBEsol tests, steps' energies on Cu(111), Cu(100), Ru(0001), Mo(110) and Ir(111) stayed within ±1.5% in slabs 16 to 24 Å thick. Al's were up to 17% higher at 18 Å than at 24 Å with a denser k-mesh and wider smearing, and their dipoles were up to 3.5 times as large, or of the other sign. From 24 to 36 Å, four of Al's then stayed within ±3%, though their dipoles still moved by 10 to 28%. One on Ir(110) varied by ±9% from 18 to 30 Å, one on Pb(100) by ±10% from 18 to 24 Å, and one on Pb(111) by ±13% from 18 to 36 Å. On wide terraces of Cu and Ag, a k-mesh 1.7 times as dense each way moved them by 1 to 3%. Relaxing in each method moved those on Cu, Ru, Mo and TiN(100) by at most 0.5%. None of 13 steps found a lower structure when shaken in a cell twice as long.", "step_energy_meV_per_period": {"r²SCAN+rVV10": 336, "PBEsol": 322, "RPBE": 245, "LDA": 341}, "step_energy_meV_per_ang": {"r²SCAN+rVV10": 94.0, "PBEsol": 90.3, "RPBE": 66.7, "LDA": 96.7}, "agreement": "The methods agree on its sign, and their range is 31% of their mean.", "changes_in_PBEsol's_energy_per_period_in_numerical_checks": {"a slab about 13 Å thick in place of 18": "+6 meV (2%)", "a k-mesh about 1.25 times as coarse each way": "+1 meV (0%)", "the two flat slabs of the nearest thicknesses in place of the line through all": "+1 meV (0%)"}, "vicinal_face's_surface_energy_J_per_m2": {"r²SCAN+rVV10": 2.158, "PBEsol": 1.953, "RPBE": 1.346, "LDA": 2.147}, "vicinal_face's_work_function_eV": {"r²SCAN+rVV10": 4.46, "PBEsol": 4.49, "RPBE": 4.19, "LDA": 4.75}, "step_dipole_debye_per_period": {"r²SCAN+rVV10": 0.081, "PBEsol": 0.08, "RPBE": 0.073, "LDA": 0.076}, "change_in_PBEsol's_dipole_on_the_thinner_slab": "-0.003 debye (3%)", "in_PBEsol": {"missing_neighbours_per_period_beyond_the_terraces'": 2.0, "estimate_from_the_terrace's_energy_and_square_roots_of_neighbour_counts_meV_per_period": 397, "fall_in_the_step's_energy_by_relaxation_meV_per_period": 51, "slab": {"face": "(301)", "atoms": {"Cu": 30}, "thickness_in_the_terrace's_layers": 10.0, "cell_ang": [[3.57, 0.0, 0.0], [0.0, 5.644, 0.0], [0.0, 0.0, 28.4]], "upper_face's_atoms_that_lack_neighbours": ["Cu at 2.68 1.92 22.25; 6 neighbours; moved by +0.00 -0.06 -0.14; bonds -2.7%; d centre -2.28 eV", "Cu at 0.89 0.27 21.75; 8 neighbours; moved by +0.00 -0.01 -0.07; bonds -1.4%; d centre -2.47 eV", "Cu at 2.68 4.23 21.28; 9 neighbours; moved by +0.00 +0.00 +0.03; bonds -0.4%; d centre -2.54 eV", "Cu at 0.89 2.57 20.74; 11 neighbours; moved by +0.00 +0.03 +0.05; bonds -0.4%; d centre -2.81 eV"]}}, "terrace's_surface_energy_J_per_m2": {"r²SCAN+rVV10": 1.994, "PBEsol": 1.789, "RPBE": 1.225, "LDA": 1.971}, "terrace's_work_function_eV": {"r²SCAN+rVV10": 4.61, "PBEsol": 4.64, "RPBE": 4.31, "LDA": 4.9}, "bulk_lattices_ang": {"r²SCAN+rVV10": {"a": 3.571}, "PBEsol": {"a": 3.57}, "RPBE": {"a": 3.677}, "LDA": {"a": 3.528}}, "run_times": ["r²SCAN+rVV10 fit of a bulk lattice, in VASP (1 atoms): 269 s on 16 vCPUs (AMD EPYC).", "PBEsol fit of a bulk lattice, in VASP (1 atoms): 50 s on 16 vCPUs (AMD EPYC).", "RPBE fit of a bulk lattice, in VASP (1 atoms): 55 s on 16 vCPUs (AMD EPYC).", "LDA fit of a bulk lattice, in VASP (1 atoms): 34 s on 16 vCPUs (AMD EPYC).", "PBEsol relaxation of a slab, in VASP, 14 runs (4 to 30 atoms): 52 to 843 s each on 16 vCPUs (AMD EPYC).", "r²SCAN+rVV10 single point of a slab, in VASP, 14 runs (4 to 30 atoms): 203 to 3,385 s each on 16 vCPUs (AMD EPYC).", "PBEsol single point of a slab, in VASP, 15 runs (4 to 30 atoms): 69 to 1,306 s each on 16 vCPUs (AMD EPYC).", "RPBE single point of a slab, in VASP, 13 runs (4 to 30 atoms): 66 to 971 s each on 16 vCPUs (AMD EPYC).", "LDA single point of a slab, in VASP, 13 runs (4 to 30 atoms): 57 to 1,353 s each on 16 vCPUs (AMD EPYC)."]}